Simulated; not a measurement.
{"formula": "Nb2Ru5Ge", "space_group": "Pbam", "property": "optical response and colour of a metal", "method": {"name": "r²SCAN", "program": "dft", "known_error": "In our tests on 21 metals, its reflectance near 633 nm missed the measured one by 4 percentage points in the median, but by 19 to 28 in copper, TiN and AuAl₂, and in an earlier test by 38 in VN."}, "notes": ["The spectrum is that of independent particles, without local fields or spin–orbit coupling. The free electrons' damping isn't calculated, but taken as 0.1 eV. The transitions between bands are smeared by 0.1 eV, and their lifetimes, which would smooth peaks and dips, are left out.", "A reflectance is a flat surface's at normal incidence, and the colour is that of its mirror reflection in daylight. They and ε are means over polarisations. The film is free-standing and has that mean ε, and the sunlight is AM1.5G. The sphere is far smaller than the wavelength, and a value for a range is a mean over photon energy. The dip is the lowest clear local minimum from 390 to 750 nm, and its place is only rough.", "The lowest plasmon is taken as the first energy at which ε₁ rises through zero with an ε₂ under 2, or under 5 if that zero is sharp."], "structure": {"cell": {"a": 5.393, "b": 10.615, "c": 4.058}, "sites": [["Nb", "4g", 0.1732, 0.1402, 0], ["Ru", "2b", 0, 0, 0.5], ["Ru", "4g", 0.1854, 0.3908, 0], ["Ru", "4h", 0.0793, 0.75, 0.5], ["Ge", "2d", 0, 0.5, 0.5]], "relaxed_in": "r²SCAN", "starting_structure": "a calculated one from the Alexandria database"}, "values": {"unscreened_plasma_energy_of_free_electrons_eV": 3.43, "least_unscreened_plasma_energy_over_polarisations_eV": 2.66, "polarisation_of_plasmon_and_onset": "along c", "lowest_plasmon_eV": null, "interband_onset_eV": null, "reflectance_percent": {"450 nm": 62, "550 nm": 59, "633 nm": 56, "650 nm": 56}, "permittivity_at_633_nm": {"ε1": 18, "ε2": 30}, "dip_in_reflectance": {"wavelength_nm": 620, "reflectance_percent": 56}, "interband_ε2": {"0.5 eV": 53, "0.75 eV": 47, "1 eV": 36, "1.25 eV": 32, "1.5 eV": 32, "2 eV": 30, "3 eV": 38, "5 eV": 13}, "colour_CIELAB": {"L*": 81, "a*": -2, "b*": -3, "C*": 4}, "sunlight_absorbed_by_an_opaque_piece_percent": 41, "daylight_through_a_10_nm_film_percent": 11, "width_of_hyperbolic_range_eV": 0.0, "absorption_of_a_small_sphere_in_water_um2_per_um3": {"400 to 700 nm": 5.9, "700 to 1350 nm": 3.2}, "mean_interband_ε2_from_800_to_2500_nm": 38}, "ground_state": {"method": "r²SCAN", "program": "dft", "energy_above_hull_meV_per_atom": 0, "magnetic_order": "none"}, "notes_on_the_results": {"notes": ["The free electrons' plasma energy is 3.43 eV (3.5 along a, 2.7 along b and 4.0 along c). The plasmon is given for light polarised along c, where the crystal conducts best. That polarisation's ε₁ first rises through zero at 0.74 eV, but with an ε₂ of 38 that is too damped to count as a plasmon. That polarisation has no plasmon up to 24 eV.", "Up to 8 eV, the mean ε₂ of the transitions between bands has a local peak of 41 at 2.5 eV. For light polarised along c, the ε₂ of the transitions between bands is already over 1 at 0.3 eV, the lowest energy that is looked at, so no onset is given.", "At 633 nm, depending on the polarisation, it reflects 55% along a, 53% along b and 58% along c, a contrast of 5 points.", "The absorption of a small sphere of it in water has no strong, clear peak between 0.5 and 5 eV, but rises to 36 μm² per μm³ by 5 eV. The sphere's plasmon needs ε₁ near −3.5 and a small ε₂.", "From 0.42 eV to 0.73 eV, ε₁ is negative for one polarisation and positive for another, and that is the widest of several such stretches. But to count as hyperbolic it has to be larger in size than ε₂ in both, and no such range is 0.05 eV wide. Within that stretch it comes nearest at 0.57 eV, where ε is −17 + 52i along a, 16 + 58i along b and −10 + 50i along c."]}, "run_times": {"this_property": ["r²SCAN single point with independent-particle optics (16 atoms, 252 k-points, 126-point k-mesh for the optics, 264 bands, k·p interpolation between the k-points): 2.9 min on 4 vCPUs (AMD EPYC)."]}}